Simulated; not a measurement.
{"formula": "VPd5Au6", "space_group": "Cmmm", "property": "magnetic ground state among collinear orders", "method": {"name": "r²SCAN", "program": "dft", "known_error": "On metals of V to Ni other than oxides and halides in our tests, it told rightly whether a magnet has a net moment or is an antiferromagnet in 82 of 96, made strong magnets' net moments 14% too large on average, and gave moments to 13 of 22 that have no magnetic order. Its competing phases and elements may have used any of our builds. Put on one zero, their energies agreed within 0.13 meV per atom in nine of ten, but about one magnetic run in fifty ended in another state."}, "notes": ["The moments are spins alone, and a site's is that within a sphere whose radius is about 0.4 of its atom's shortest bond.", "A label such as Pd1 counts that element's sites, in the structure's order.", "The values with spin–orbit coupling rest on a further run, with no atom moved and the spins started along c. All the others leave it out.", "Plain r²SCAN's moments in the antiferromagnetic metals that we tested were about right where the measured ones are large, but 1 to 2 μB too high where those are about 2 μB or less. Plain r²SCAN also gives moments, small or large, to many metals that have no magnetic order."], "caution": "Some of these results are doubtful; see the notes after them.", "structure": {"cell": {"a": 4.003, "b": 12.094, "c": 8.001}, "sites": [["V", "2a", 0, 0, 0], ["Pd", "2d", 0, 0, 0.5], ["Pd", "4i", 0, 0.3396, 0], ["Pd", "4j", 0, 0.3339, 0.5], ["Au", "4l", 0, 0.5, 0.2496], ["Au", "8n", 0, 0.1669, 0.249]], "relaxed_in": "r²SCAN", "starting_structure": "a calculated one from the Alexandria database"}, "values": {"magnetic_order": "antiferromagnetic", "kind_of_order_is_decided_in_this_method": true, "net_moment_μB_per_formula_unit": 0.0, "site_moments_μB": {"V": [2.19, -2.19], "Pd1": [0.06, -0.06], "Pd3": [0.04, -0.04]}, "with_spin_orbit": {"sizes_of_spin_moments_μB": {"V": 2.17}}, "without_it_on_the_same_k_points": {"sizes_of_spin_moments_μB": {"V": 2.19}}, "list_of_orders": [{"order": "the ground state's order (spins opposed in all of the V–V pairs at 3.98 Å, half at 6.37 Å and none at 8.03 Å)", "energy_meV_per_magnetic_atom": -40}, {"order": "spins opposed in all of the V–V pairs at 3.98 Å, half at 6.37 Å and all at 8.03 Å", "energy_meV_per_magnetic_atom": -33}, {"order": "spins opposed in none of the V–V pairs at 3.98 Å, all at 6.37 Å and all at 8.03 Å", "energy_meV_per_magnetic_atom": -10.3}, {"order": "spins opposed in none of the V–V pairs at 3.98 Å, none at 6.37 Å and all at 8.03 Å", "energy_meV_per_magnetic_atom": -6.9}, {"order": "parallel spins", "energy_meV_per_magnetic_atom": 0}]}, "ground_state": {"method": "r²SCAN", "program": "dft", "energy_above_hull_meV_per_atom": 20}, "notes_on_the_results": {"notes": ["By their coarse meshes of k-points, the list's energies can be several meV off.", "Spins are opposed in all of the V–V pairs at 4.00 Å. The spins form alternating (110) layers, 3.8 Å apart.", "This is the lowest state found from seven collinear starts. The list's distances and energies, per V, are from rougher runs with fewer k-points, on the structure to which parallel spins first relaxed. With the two compared states relaxed and with the full k-points, this state lies 24 meV per V below parallel spins. The list leaves out further states, from +9.1 up.", "Parallel spins gain 14.6 meV per V by a distortion that changes the crystal's symmetry, to which an opposed order led, and the comparison allows for that.", "In its magnetic order, a distortion strains the crystal by up to 0.3% and shifts atoms by up to 0.02 Å, which is averaged out in the structure that is given."]}}